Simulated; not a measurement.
{"material": "amorphous Hf₂Lu₂O₇ on GaN", "family": "amorphous insulators on GaN and silicon carbide", "design": {"channel": "GaN", "host": "Hf", "guest": "Lu", "share": 0.5, "nitrogen": 0}, "what": "one periodic stack of amorphous Hf₂Lu₂O₇ and GaN(0001), with two interfaces", "formula": "Ga120Hf20Lu20H18N120O79", "method": "Quenched from the melt with the learned potential PET-MAD, and partly relaxed in r²SCAN with the channel's inner planes held. The barriers use this stack's line-up, HSE06 edges for the channel, and dielectric-dependent PBE0 edges for the vibrating glass. The channel is two mirrored halves, whose backs are capped with hydrogen and face each other across a gap.", "check_against_measurements": {"summary": "Barriers for holes were compared with 18 photoemission values from three groups, mostly of simple oxides on GaN. A change of insulator within one group's values was 0.63 eV off, against 1.03 eV for predicting no change, but among the metal oxides alone it was hardly better than predicting no change. Barriers for electrons failed the same check (1.6 eV off, no better than no change), and oxynitrides, the interface's own dipole and the other properties are unchecked.", "properties": {"barrier for holes": {"bar": "missed, with an error in a change of 0.63 eV, where 0.5 was allowed and predicting no change gives 1.03", "least_change_taken_as_resolved": "0.65 eV"}}, "failed": {"barrier for electrons": "an error in a change of 1.63 eV, against a bar of 0.50 and 1.60 for predicting no change"}}, "known_limit": "Against 12 measured cases on GaN and SiC, ten of this method's conduction edges were within about 0.8 eV, as often high as low. MgO's was about 3 eV too low, and that of an oxide of Al and Ti 1.5 eV too high. So a change in the barrier for electrons between insulators was no better than predicting none.", "caveats": ["By our own rule, a cell is partly crystallised if its cations' strongest Bragg peak is over half a perfect crystal's. Glassy ones have 0.15 to 0.4 of it, and some lie between.", "The hybrid's gaps of these glasses can miss those of real films by about 2 eV either way. Silica's is 9.9 eV against a measured 8.9 (Afanas'ev and Stesmans, 2000), and MgO's barriers on GaN are 2.3 eV for holes and 0.1 for electrons, against a measured 1.2 and 2.8 (Supardan and colleagues, 2019)."], "against_photoemission": "This very pair wasn't compared. In the check's HfO₂ on GaN, the barrier for holes is 0.31 eV above the median of 2 series of measurements (whose values span 1.3 eV). This design may miss by another amount.", "quench_ps": 13.8, "partly_crystallised": false, "strongest_bragg_peak_of_the_cations": 0.354, "barriers_ev": {"electrons": 2.294, "holes": 0.582}, "r2scan_gap_at_one_k_point_ev": 2.096, "largest_force_left_ev_angstrom": 0.093, "structure_from_learned_potential": {"lattice_angstrom": [[9.567, 5.524, 0.0], [-9.567, 5.524, 0.0], [0.0, 0.0, 46.987]], "sites_fractional": [["Ga", 0.0002, 0.5032, 0.5965], ["Ga", 0.1671, 0.8354, 0.5979], ["Ga", 0.0023, 0.0034, 0.5976], ["Ga", 0.1654, 0.3357, 0.5973], ["Ga", 0.3405, 0.6739, 0.5974], ["Ga", 0.328, 0.1661, 0.597], ["Ga", 0.4994, 0.5009, 0.5973], ["Ga", 0.6639, 0.8327, 0.5975], ["Ga", 0.5023, 0.0037, 0.5973], ["Ga", 0.6663, 0.3361, 0.5961], ["Ga", 0.8321, 0.6686, 0.597], ["Ga", 0.8329, 0.1689, 0.5897], ["N", 0.1694, 0.6686, 0.5839], ["N", 0.3343, 0.0018, 0.5841], ["N", 0.1643, 0.169, 0.5827], ["N", 0.3331, 0.5027, 0.5843], ["N", 0.5034, 0.8385, 0.5826], ["N", 0.4975, 0.3327, 0.5835], ["N", 0.6665, 0.6683, 0.5834], ["N", 0.8327, 0.0003, 0.5843], ["N", 0.6672, 0.1707, 0.5825], ["N", 0.8335, 0.5033, 0.5831], ["N", 0.9991, 0.835, 0.5838], ["N", 0.9994, 0.3368, 0.5828], ["Ga", 0.1677, 0.6675, 0.5422], ["Ga", 0.3332, 0.0001, 0.5422], ["Ga", 0.1665, 0.1669, 0.5417], ["Ga", 0.3337, 0.5007, 0.5423], ["Ga", 0.5003, 0.8338, 0.5417], ["Ga", 0.4992, 0.3332, 0.5419], ["Ga", 0.6667, 0.6665, 0.5419], ["Ga", 0.8333, 0.9979, 0.5414], ["Ga", 0.6649, 0.1669, 0.5407], ["Ga", 0.8335, 0.5008, 0.5417], ["Ga", 0.0001, 0.8333, 0.5422], ["Ga", 0.0019, 0.3355, 0.5409], ["N", 0.0, 0.5, 0.5282], ["N", 0.1667, 0.8333, 0.5282], ["N", 0.0, 0.0, 0.5282], ["N", 0.1667, 0.3333, 0.5282], ["N", 0.3333, 0.6667, 0.5282], ["N", 0.3333, 0.1667, 0.5282], ["N", 0.5, 0.5, 0.5282], ["N", 0.6667, 0.8333, 0.5282], ["N", 0.5, 0.0, 0.5282], ["N", 0.6667, 0.3333, 0.5282], ["N", 0.8333, 0.6667, 0.5282], ["N", 0.8333, 0.1667, 0.5282], ["Ga", 0.0, 0.5, 0.4866], ["Ga", 0.1667, 0.8333, 0.4866], ["Ga", 0.0, 0.0, 0.4866], ["Ga", 0.1667, 0.3333, 0.4866], ["Ga", 0.3333, 0.6667, 0.4866], ["Ga", 0.3333, 0.1667, 0.4866], ["Ga", 0.5, 0.5, 0.4866], ["Ga", 0.6667, 0.8333, 0.4866], ["Ga", 0.5, 0.0, 0.4866], ["Ga", 0.6667, 0.3333, 0.4866], ["Ga", 0.8333, 0.6667, 0.4866], ["Ga", 0.8333, 0.1667, 0.4866], ["N", 0.1667, 0.6667, 0.473], ["N", 0.3333, 1.0, 0.473], ["N", 0.1667, 0.1667, 0.473], ["N", 0.3333, 0.5, 0.473], ["N", 0.5, 0.8333, 0.473], ["N", 0.5, 0.3333, 0.473], ["N", 0.6667, 0.6667, 0.473], ["N", 0.8333, 1.0, 0.473], ["N", 0.6667, 0.1667, 0.473], ["N", 0.8333, 0.5, 0.473], ["N", 0.0, 0.8333, 0.473], ["N", 1.0, 0.3333, 0.473], ["Ga", 0.1667, 0.6667, 0.4313], ["Ga", 0.3333, 1.0, 0.4313], ["Ga", 0.1667, 0.1667, 0.4313], ["Ga", 0.3333, 0.5, 0.4313], ["Ga", 0.5, 0.8333, 0.4313], ["Ga", 0.5, 0.3333, 0.4313], ["Ga", 0.6667, 0.6667, 0.4313], ["Ga", 0.8333, 1.0, 0.4313], ["Ga", 0.6667, 0.1667, 0.4313], ["Ga", 0.8333, 0.5, 0.4313], ["Ga", 0.0, 0.8333, 0.4313], ["Ga", 1.0, 0.3333, 0.4313], ["N", 0.0, 0.5, 0.4177], ["N", 0.1667, 0.8333, 0.4177], ["N", 0.0, 0.0, 0.4177], ["N", 0.1667, 0.3333, 0.4177], ["N", 0.3333, 0.6667, 0.4177], ["N", 0.3333, 0.1667, 0.4177], ["N", 0.5, 0.5, 0.4177], ["N", 0.6667, 0.8333, 0.4177], ["N", 0.5, 0.0, 0.4177], ["N", 0.6667, 0.3333, 0.4177], ["N", 0.8333, 0.6667, 0.4177], ["N", 0.8333, 0.1667, 0.4177], ["Ga", 0.0, 0.5, 0.376], ["Ga", 0.1667, 0.8333, 0.376], ["Ga", 0.0, 0.0, 0.376], ["Ga", 0.1667, 0.3333, 0.376], ["Ga", 0.3333, 0.6667, 0.376], ["Ga", 0.3333, 0.1667, 0.376], ["Ga", 0.5, 0.5, 0.376], ["Ga", 0.6667, 0.8333, 0.376], ["Ga", 0.5, 0.0, 0.376], ["Ga", 0.6667, 0.3333, 0.376], ["Ga", 0.8333, 0.6667, 0.376], ["Ga", 0.8333, 0.1667, 0.376], ["N", 0.1667, 0.6667, 0.3624], ["N", 0.3333, 1.0, 0.3624], ["N", 0.1667, 0.1667, 0.3624], ["N", 0.3333, 0.5, 0.3624], ["N", 0.5, 0.8333, 0.3624], ["N", 0.5, 0.3333, 0.3624], ["N", 0.6667, 0.6667, 0.3624], ["N", 0.8333, 1.0, 0.3624], ["N", 0.6667, 0.1667, 0.3624], ["N", 0.8333, 0.5, 0.3624], ["N", 0.0, 0.8333, 0.3624], ["N", 1.0, 0.3333, 0.3624], ["H", 0.3333, 1.0, 0.3407], ["H", 0.1667, 0.1667, 0.3407], ["H", 0.3333, 0.5, 0.3407], ["H", 0.5, 0.8333, 0.3407], ["H", 0.6667, 0.6667, 0.3407], ["H", 0.6667, 0.1667, 0.3407], ["H", 0.8333, 0.5, 0.3407], ["H", 0.0, 0.8333, 0.3407], ["H", 1.0, 0.3333, 0.3407], ["Ga", 0.9995, 0.5015, 0.9982], ["Ga", 0.1646, 0.8338, 0.9973], ["Ga", 0.9995, 0.0029, 0.9984], ["Ga", 0.1681, 0.3379, 0.0002], ["Ga", 0.3336, 0.6674, 0.9966], ["Ga", 0.3305, 0.1642, 0.0036], ["Ga", 0.5008, 0.5054, 0.0019], ["Ga", 0.6694, 0.8314, 0.0024], ["Ga", 0.4998, 0.0007, 0.0076], ["Ga", 0.666, 0.3364, 0.9981], ["Ga", 0.8362, 0.6687, 0.9992], ["Ga", 0.8337, 0.1711, 0.0004], ["N", 0.168, 0.6688, 0.0118], ["N", 0.3304, 0.9952, 0.0147], ["N", 0.1641, 0.1683, 0.0138], ["N", 0.3355, 0.5065, 0.0142], ["N", 0.5001, 0.8328, 0.0132], ["N", 0.5001, 0.3355, 0.0136], ["N", 0.6701, 0.6663, 0.0148], ["N", 0.8336, 0.0037, 0.0135], ["N", 0.6659, 0.17, 0.0137], ["N", 0.8323, 0.4985, 0.0131], ["N", 0.0029, 0.8391, 0.0131], ["N", 0.9983, 0.3355, 0.0136], ["Ga", 0.1669, 0.6669, 0.054], ["Ga", 0.3307, 0.9982, 0.0565], ["Ga", 0.1649, 0.1668, 0.0553], ["Ga", 0.3334, 0.5011, 0.0553], ["Ga", 0.4991, 0.8306, 0.0558], ["Ga", 0.5012, 0.3344, 0.0554], ["Ga", 0.6679, 0.666, 0.0559], ["Ga", 0.8345, 0.001, 0.0552], ["Ga", 0.6686, 0.1694, 0.056], ["Ga", 0.8338, 0.5, 0.0546], ["Ga", 0.0006, 0.8343, 0.0546], ["Ga", 0.0002, 0.3345, 0.055], ["N", 0.0, 0.5, 0.0689], ["N", 0.1667, 0.8333, 0.0689], ["N", 0.0, 0.0, 0.0689], ["N", 0.1667, 0.3333, 0.0689], ["N", 0.3333, 0.6667, 0.0689], ["N", 0.3333, 0.1667, 0.0689], ["N", 0.5, 0.5, 0.0689], ["N", 0.6667, 0.8333, 0.0689], ["N", 0.5, 0.0, 0.0689], ["N", 0.6667, 0.3333, 0.0689], ["N", 0.8333, 0.6667, 0.0689], ["N", 0.8333, 0.1667, 0.0689], ["Ga", 0.0, 0.5, 0.1105], ["Ga", 0.1667, 0.8333, 0.1105], ["Ga", 0.0, 0.0, 0.1105], ["Ga", 0.1667, 0.3333, 0.1105], ["Ga", 0.3333, 0.6667, 0.1105], ["Ga", 0.3333, 0.1667, 0.1105], ["Ga", 0.5, 0.5, 0.1105], ["Ga", 0.6667, 0.8333, 0.1105], ["Ga", 0.5, 0.0, 0.1105], ["Ga", 0.6667, 0.3333, 0.1105], ["Ga", 0.8333, 0.6667, 0.1105], ["Ga", 0.8333, 0.1667, 0.1105], ["N", 0.1667, 0.6667, 0.1242], ["N", 0.3333, 1.0, 0.1242], ["N", 0.1667, 0.1667, 0.1242], ["N", 0.3333, 0.5, 0.1242], ["N", 0.5, 0.8333, 0.1242], ["N", 0.5, 0.3333, 0.1242], ["N", 0.6667, 0.6667, 0.1242], ["N", 0.8333, 1.0, 0.1242], ["N", 0.6667, 0.1667, 0.1242], ["N", 0.8333, 0.5, 0.1242], ["N", 0.0, 0.8333, 0.1242], ["N", 1.0, 0.3333, 0.1242], ["Ga", 0.1667, 0.6667, 0.1658], ["Ga", 0.3333, 1.0, 0.1658], ["Ga", 0.1667, 0.1667, 0.1658], ["Ga", 0.3333, 0.5, 0.1658], ["Ga", 0.5, 0.8333, 0.1658], ["Ga", 0.5, 0.3333, 0.1658], ["Ga", 0.6667, 0.6667, 0.1658], ["Ga", 0.8333, 1.0, 0.1658], ["Ga", 0.6667, 0.1667, 0.1658], ["Ga", 0.8333, 0.5, 0.1658], ["Ga", 0.0, 0.8333, 0.1658], ["Ga", 1.0, 0.3333, 0.1658], ["N", 0.0, 0.5, 0.1794], ["N", 0.1667, 0.8333, 0.1794], ["N", 0.0, 0.0, 0.1794], ["N", 0.1667, 0.3333, 0.1794], ["N", 0.3333, 0.6667, 0.1794], ["N", 0.3333, 0.1667, 0.1794], ["N", 0.5, 0.5, 0.1794], ["N", 0.6667, 0.8333, 0.1794], ["N", 0.5, 0.0, 0.1794], ["N", 0.6667, 0.3333, 0.1794], ["N", 0.8333, 0.6667, 0.1794], ["N", 0.8333, 0.1667, 0.1794], ["Ga", 0.0, 0.5, 0.2211], ["Ga", 0.1667, 0.8333, 0.2211], ["Ga", 0.0, 0.0, 0.2211], ["Ga", 0.1667, 0.3333, 0.2211], ["Ga", 0.3333, 0.6667, 0.2211], ["Ga", 0.3333, 0.1667, 0.2211], ["Ga", 0.5, 0.5, 0.2211], ["Ga", 0.6667, 0.8333, 0.2211], ["Ga", 0.5, 0.0, 0.2211], ["Ga", 0.6667, 0.3333, 0.2211], ["Ga", 0.8333, 0.6667, 0.2211], ["Ga", 0.8333, 0.1667, 0.2211], ["N", 0.1667, 0.6667, 0.2347], ["N", 0.3333, 1.0, 0.2347], ["N", 0.1667, 0.1667, 0.2347], ["N", 0.3333, 0.5, 0.2347], ["N", 0.5, 0.8333, 0.2347], ["N", 0.5, 0.3333, 0.2347], ["N", 0.6667, 0.6667, 0.2347], ["N", 0.8333, 1.0, 0.2347], ["N", 0.6667, 0.1667, 0.2347], ["N", 0.8333, 0.5, 0.2347], ["N", 0.0, 0.8333, 0.2347], ["N", 1.0, 0.3333, 0.2347], ["H", 0.3333, 1.0, 0.2564], ["H", 0.1667, 0.1667, 0.2564], ["H", 0.3333, 0.5, 0.2564], ["H", 0.5, 0.8333, 0.2564], ["H", 0.6667, 0.6667, 0.2564], ["H", 0.6667, 0.1667, 0.2564], ["H", 0.8333, 0.5, 0.2564], ["H", 0.0, 0.8333, 0.2564], ["H", 1.0, 0.3333, 0.2564], ["O", 0.5454, 0.5205, 0.8609], ["Lu", 0.0044, 0.844, 0.6626], ["Lu", 0.6235, 0.0297, 0.7609], ["Lu", 0.2812, 0.4968, 0.7898], ["Lu", 0.3688, 0.7285, 0.7262], ["O", 0.5434, 0.0215, 0.6351], ["O", 0.354, 0.0199, 0.9098], ["O", 0.9951, 0.7376, 0.7855], ["O", 0.7384, 0.6416, 0.8015], ["O", 0.7114, 0.2199, 0.7378], ["O", 0.134, 0.3182, 0.6353], ["Hf", 0.0198, 0.5475, 0.7174], ["O", 0.2407, 0.669, 0.7998], ["O", 0.5745, 0.0818, 0.8515], ["Lu", 0.7603, 0.2527, 0.8358], ["Hf", 0.0784, 0.2414, 0.832], ["Hf", 0.7139, 0.857, 0.7165], ["O", 0.1891, 0.5558, 0.6959], ["O", 0.1409, 0.0085, 0.6923], ["Lu", 0.2153, 0.8255, 0.7778], ["O", 0.8475, 0.5088, 0.9122], ["O", 0.0004, 0.5034, 0.9586], ["O", 0.3551, 0.6827, 0.9573], ["O", 0.9959, 0.3461, 0.9148], ["O", 0.8724, 0.8322, 0.7397], ["Hf", 0.9357, 0.6481, 0.8232], ["O", 0.6655, 0.4948, 0.6829], ["O", 0.6478, 0.3219, 0.9587], ["O", 0.0576, 0.0413, 0.8451], ["O", 0.6807, 0.993, 0.6907], ["O", 0.3384, 0.1475, 0.9653], ["Lu", 0.1844, 0.6701, 0.6584], ["O", 0.3627, 0.8548, 0.6875], ["Hf", 0.6382, 0.3548, 0.7243], ["O", 0.2876, 0.0271, 0.8008], ["O", 0.7324, 0.1675, 0.7937], ["O", 0.8464, 0.0475, 0.7354], ["O", 0.8683, 0.6759, 0.9618], ["O", 0.8155, 0.8105, 0.6848], ["O", 0.2089, 0.4155, 0.8529], ["Hf", 0.5374, 0.6755, 0.9331], ["O", 0.8484, 0.0092, 0.9017], ["Lu", 0.4843, 0.3153, 0.6605], ["Hf", 0.0007, 0.6859, 0.9334], ["Hf", 0.0392, 0.0354, 0.7268], ["O", 0.9988, 0.6562, 0.6834], ["O", 0.8315, 0.6842, 0.8554], ["O", 0.8978, 0.1875, 0.8486], ["O", 0.1591, 0.6579, 0.9143], ["Lu", 0.6448, 0.9707, 0.8778], ["O", 0.988, 0.0168, 0.9587], ["O", 0.1264, 0.7629, 0.8407], ["Lu", 0.3498, 0.373, 0.8808], ["Lu", 0.9029, 0.8923, 0.8753], ["O", 0.4622, 0.2331, 0.7491], ["O", 0.577, 0.8222, 0.7469], ["O", 0.8233, 0.6634, 0.6378], ["Hf", 0.6467, 0.6601, 0.6626], ["O", 0.2679, 0.2893, 0.8022], ["O", 0.1684, 0.2136, 0.7462], ["O", 0.1807, 0.9917, 0.7478], ["O", 0.3091, 0.1739, 0.6359], ["Hf", 0.5253, 0.8787, 0.6612], ["Lu", 0.1835, 0.0302, 0.9322], ["Hf", 0.8093, 0.9966, 0.9418], ["Lu", 0.8452, 0.1974, 0.7053], ["O", 0.1697, 0.8443, 0.9578], ["O", 0.5145, 0.5042, 0.6363], ["O", 0.012, 0.0082, 0.6368], ["O", 0.5368, 0.714, 0.6902], ["O", 0.0585, 0.3396, 0.7976], ["O", 0.1537, 0.8242, 0.6366], ["O", 0.8841, 0.4585, 0.8121], ["Lu", 0.2108, 0.3829, 0.7159], ["O", 0.0082, 0.3692, 0.7332], ["O", 0.179, 0.373, 0.9631], ["O", 0.5452, 0.3709, 0.9061], ["O", 0.4091, 0.9348, 0.7485], ["O", 0.6835, 0.6774, 0.9086], ["O", 0.022, 0.8475, 0.9075], ["Hf", 0.1541, 0.1877, 0.6595], ["O", 0.8106, 0.1623, 0.9605], ["O", 0.9935, 0.5074, 0.6358], ["O", 0.0321, 0.1788, 0.6943], ["O", 0.3572, 0.5395, 0.9113], ["Hf", 0.1694, 0.4896, 0.9331], ["O", 0.4425, 0.6366, 0.8201], ["Lu", 0.3421, 0.0222, 0.7144], ["O", 0.5797, 0.8732, 0.9209], ["Hf", 0.2958, 0.173, 0.7734], ["O", 0.6828, 0.8183, 0.9637], ["O", 0.317, 0.3255, 0.684], ["O", 0.6728, 0.3448, 0.6352], ["Hf", 0.7121, 0.5289, 0.8856], ["O", 0.6353, 0.5223, 0.7411], ["Hf", 0.4624, 0.3246, 0.9445], ["Lu", 0.5184, 0.1831, 0.8825], ["O", 0.2861, 0.2483, 0.9198], ["O", 0.1635, 0.7048, 0.7391], ["O", 0.8331, 0.3826, 0.6927], ["Hf", 0.624, 0.6683, 0.8326], ["O", 0.351, 0.195, 0.8618], ["O", 0.3247, 0.5364, 0.7467], ["O", 0.6503, 0.815, 0.6369], ["O", 0.5094, 0.2067, 0.6955], ["Hf", 0.8076, 0.6537, 0.7612], ["Lu", 0.2265, 0.0029, 0.8432], ["Hf", 0.8287, 0.4904, 0.659], ["O", 0.7102, 0.8501, 0.8519], ["Hf", 0.8208, 0.322, 0.9305], ["O", 0.3649, 0.7116, 0.6361], ["Lu", 0.3589, 0.8354, 0.9181], ["Lu", 0.8958, 0.348, 0.7743], ["O", 0.5055, 0.5085, 0.9617], ["Lu", 0.2781, 0.6617, 0.8452], ["O", 0.4109, 0.8121, 0.8744], ["O", 0.6885, 0.1699, 0.9061], ["O", 0.8595, 0.5067, 0.7468], ["O", 0.7002, 0.3752, 0.8614]]}, "structure_after_r2scan": {"lattice_angstrom": [[9.567, 5.524, 0.0], [-9.567, 5.524, 0.0], [0.0, 0.0, 46.987]], "sites_fractional": [["Ga", 0.9997, 0.5009, 0.5966], ["Ga", 0.167, 0.8325, 0.5982], ["Ga", 0.0022, 0.0005, 0.5979], ["Ga", 0.1646, 0.3323, 0.5974], ["Ga", 0.3399, 0.671, 0.5974], ["Ga", 0.3285, 0.1639, 0.5972], ["Ga", 0.4989, 0.4976, 0.5978], ["Ga", 0.6634, 0.8295, 0.5979], ["Ga", 0.5026, 0.0007, 0.5975], ["Ga", 0.6658, 0.3334, 0.5965], ["Ga", 0.8317, 0.6658, 0.5974], ["Ga", 0.8328, 0.1668, 0.5905], ["N", 0.1691, 0.6663, 0.5838], ["N", 0.3344, 0.9993, 0.5843], ["N", 0.1644, 0.1662, 0.5828], ["N", 0.3328, 0.4998, 0.5843], ["N", 0.5035, 0.8358, 0.5827], ["N", 0.4976, 0.3305, 0.5835], ["N", 0.666, 0.6655, 0.5835], ["N", 0.8324, 0.998, 0.5845], ["N", 0.667, 0.1684, 0.5826], ["N", 0.8329, 0.5008, 0.5832], ["N", 0.999, 0.8324, 0.5839], ["N", 0.9992, 0.3345, 0.5828], ["Ga", 0.1677, 0.6673, 0.5423], ["Ga", 0.3332, 0.9998, 0.5425], ["Ga", 0.1666, 0.1666, 0.5419], ["Ga", 0.3336, 0.5004, 0.5425], ["Ga", 0.5004, 0.8335, 0.5419], ["Ga", 0.4992, 0.333, 0.5422], ["Ga", 0.6666, 0.6662, 0.5422], ["Ga", 0.8332, 0.9977, 0.5417], ["Ga", 0.665, 0.1668, 0.541], ["Ga", 0.8333, 0.5006, 0.5419], ["Ga", 0.0, 0.8329, 0.5424], ["Ga", 0.0017, 0.3352, 0.5411], ["N", 0.0, 0.5, 0.5282], ["N", 0.1667, 0.8333, 0.5282], ["N", 0.0, 0.0, 0.5282], ["N", 0.1667, 0.3333, 0.5282], ["N", 0.3333, 0.6667, 0.5282], ["N", 0.3333, 0.1667, 0.5282], ["N", 0.5, 0.5, 0.5282], ["N", 0.6667, 0.8333, 0.5282], ["N", 0.5, 0.0, 0.5282], ["N", 0.6667, 0.3333, 0.5282], ["N", 0.8333, 0.6667, 0.5282], ["N", 0.8333, 0.1667, 0.5282], ["Ga", 0.0, 0.5, 0.4866], ["Ga", 0.1667, 0.8333, 0.4866], ["Ga", 0.0, 0.0, 0.4866], ["Ga", 0.1667, 0.3333, 0.4866], ["Ga", 0.3333, 0.6667, 0.4866], ["Ga", 0.3333, 0.1667, 0.4866], ["Ga", 0.5, 0.5, 0.4866], ["Ga", 0.6667, 0.8333, 0.4866], ["Ga", 0.5, 0.0, 0.4866], ["Ga", 0.6667, 0.3333, 0.4866], ["Ga", 0.8333, 0.6667, 0.4866], ["Ga", 0.8333, 0.1667, 0.4866], ["N", 0.1667, 0.6667, 0.473], ["N", 0.3333, 1.0, 0.473], ["N", 0.1667, 0.1667, 0.473], ["N", 0.3333, 0.5, 0.473], ["N", 0.5, 0.8333, 0.473], ["N", 0.5, 0.3333, 0.473], ["N", 0.6667, 0.6667, 0.473], ["N", 0.8333, 1.0, 0.473], ["N", 0.6667, 0.1667, 0.473], ["N", 0.8333, 0.5, 0.473], ["N", 0.0, 0.8333, 0.473], ["N", 1.0, 0.3333, 0.473], ["Ga", 0.1667, 0.6667, 0.4313], ["Ga", 0.3333, 1.0, 0.4313], ["Ga", 0.1667, 0.1667, 0.4313], ["Ga", 0.3333, 0.5, 0.4313], ["Ga", 0.5, 0.8333, 0.4313], ["Ga", 0.5, 0.3333, 0.4313], ["Ga", 0.6667, 0.6667, 0.4313], ["Ga", 0.8333, 1.0, 0.4313], ["Ga", 0.6667, 0.1667, 0.4313], ["Ga", 0.8333, 0.5, 0.4313], ["Ga", 0.0, 0.8333, 0.4313], ["Ga", 1.0, 0.3333, 0.4313], ["N", 0.0, 0.5, 0.4177], ["N", 0.1667, 0.8333, 0.4177], ["N", 0.0, 0.0, 0.4177], ["N", 0.1667, 0.3333, 0.4177], ["N", 0.3333, 0.6667, 0.4177], ["N", 0.3333, 0.1667, 0.4177], ["N", 0.5, 0.5, 0.4177], ["N", 0.6667, 0.8333, 0.4177], ["N", 0.5, 0.0, 0.4177], ["N", 0.6667, 0.3333, 0.4177], ["N", 0.8333, 0.6667, 0.4177], ["N", 0.8333, 0.1667, 0.4177], ["Ga", 0.0, 0.5, 0.376], ["Ga", 0.1667, 0.8333, 0.376], ["Ga", 0.0, 0.0, 0.376], ["Ga", 0.1667, 0.3333, 0.376], ["Ga", 0.3333, 0.6667, 0.376], ["Ga", 0.3333, 0.1667, 0.376], ["Ga", 0.5, 0.5, 0.376], ["Ga", 0.6667, 0.8333, 0.376], ["Ga", 0.5, 0.0, 0.376], ["Ga", 0.6667, 0.3333, 0.376], ["Ga", 0.8333, 0.6667, 0.376], ["Ga", 0.8333, 0.1667, 0.376], ["N", 0.1667, 0.6667, 0.3624], ["N", 0.3333, 1.0, 0.3624], ["N", 0.1667, 0.1667, 0.3624], ["N", 0.3333, 0.5, 0.3624], ["N", 0.5, 0.8333, 0.3624], ["N", 0.5, 0.3333, 0.3624], ["N", 0.6667, 0.6667, 0.3624], ["N", 0.8333, 1.0, 0.3624], ["N", 0.6667, 0.1667, 0.3624], ["N", 0.8333, 0.5, 0.3624], ["N", 0.0, 0.8333, 0.3624], ["N", 1.0, 0.3333, 0.3624], ["H", 0.3333, 1.0, 0.3407], ["H", 0.1667, 0.1667, 0.3407], ["H", 0.3333, 0.5, 0.3407], ["H", 0.5, 0.8333, 0.3407], ["H", 0.6667, 0.6667, 0.3407], ["H", 0.6667, 0.1667, 0.3407], ["H", 0.8333, 0.5, 0.3407], ["H", 0.0, 0.8333, 0.3407], ["H", 1.0, 0.3333, 0.3407], ["Ga", 0.9995, 0.4997, 0.9983], ["Ga", 0.1644, 0.8316, 0.9974], ["Ga", 0.9997, 0.0012, 0.9982], ["Ga", 0.1682, 0.3363, 0.0003], ["Ga", 0.3333, 0.6659, 0.9966], ["Ga", 0.3307, 0.1623, 0.0033], ["Ga", 0.5006, 0.5039, 0.0017], ["Ga", 0.6696, 0.83, 0.0021], ["Ga", 0.5001, 0.0001, 0.0071], ["Ga", 0.6665, 0.3351, 0.9982], ["Ga", 0.8365, 0.6672, 0.999], ["Ga", 0.8341, 0.1691, 0.0004], ["N", 0.168, 0.6672, 0.012], ["N", 0.3306, 0.9938, 0.0147], ["N", 0.1646, 0.1666, 0.0137], ["N", 0.3358, 0.5054, 0.0142], ["N", 0.5005, 0.8319, 0.0132], ["N", 0.5, 0.3341, 0.0137], ["N", 0.6701, 0.665, 0.0147], ["N", 0.8341, 0.002, 0.0136], ["N", 0.6665, 0.1689, 0.0137], ["N", 0.8327, 0.4974, 0.0132], ["N", 0.0029, 0.8376, 0.0131], ["N", 0.9986, 0.3339, 0.0137], ["Ga", 0.1669, 0.6667, 0.0539], ["Ga", 0.3307, 0.998, 0.0563], ["Ga", 0.1649, 0.1665, 0.0551], ["Ga", 0.3334, 0.5011, 0.0551], ["Ga", 0.4991, 0.8306, 0.0556], ["Ga", 0.5011, 0.3343, 0.0552], ["Ga", 0.6679, 0.6658, 0.0556], ["Ga", 0.8346, 0.0009, 0.055], ["Ga", 0.6686, 0.1692, 0.0558], ["Ga", 0.8338, 0.5, 0.0545], ["Ga", 0.0005, 0.8342, 0.0544], ["Ga", 0.0002, 0.3344, 0.0549], ["N", 0.0, 0.5, 0.0689], ["N", 0.1667, 0.8333, 0.0689], ["N", 0.0, 0.0, 0.0689], ["N", 0.1667, 0.3333, 0.0689], ["N", 0.3333, 0.6667, 0.0689], ["N", 0.3333, 0.1667, 0.0689], ["N", 0.5, 0.5, 0.0689], ["N", 0.6667, 0.8333, 0.0689], ["N", 0.5, 0.0, 0.0689], ["N", 0.6667, 0.3333, 0.0689], ["N", 0.8333, 0.6667, 0.0689], ["N", 0.8333, 0.1667, 0.0689], ["Ga", 0.0, 0.5, 0.1105], ["Ga", 0.1667, 0.8333, 0.1105], ["Ga", 0.0, 0.0, 0.1105], ["Ga", 0.1667, 0.3333, 0.1105], ["Ga", 0.3333, 0.6667, 0.1105], ["Ga", 0.3333, 0.1667, 0.1105], ["Ga", 0.5, 0.5, 0.1105], ["Ga", 0.6667, 0.8333, 0.1105], ["Ga", 0.5, 0.0, 0.1105], ["Ga", 0.6667, 0.3333, 0.1105], ["Ga", 0.8333, 0.6667, 0.1105], ["Ga", 0.8333, 0.1667, 0.1105], ["N", 0.1667, 0.6667, 0.1242], ["N", 0.3333, 1.0, 0.1242], ["N", 0.1667, 0.1667, 0.1242], ["N", 0.3333, 0.5, 0.1242], ["N", 0.5, 0.8333, 0.1242], ["N", 0.5, 0.3333, 0.1242], ["N", 0.6667, 0.6667, 0.1242], ["N", 0.8333, 1.0, 0.1242], ["N", 0.6667, 0.1667, 0.1242], ["N", 0.8333, 0.5, 0.1242], ["N", 0.0, 0.8333, 0.1242], ["N", 1.0, 0.3333, 0.1242], ["Ga", 0.1667, 0.6667, 0.1658], ["Ga", 0.3333, 1.0, 0.1658], ["Ga", 0.1667, 0.1667, 0.1658], ["Ga", 0.3333, 0.5, 0.1658], ["Ga", 0.5, 0.8333, 0.1658], ["Ga", 0.5, 0.3333, 0.1658], ["Ga", 0.6667, 0.6667, 0.1658], ["Ga", 0.8333, 1.0, 0.1658], ["Ga", 0.6667, 0.1667, 0.1658], ["Ga", 0.8333, 0.5, 0.1658], ["Ga", 0.0, 0.8333, 0.1658], ["Ga", 1.0, 0.3333, 0.1658], ["N", 0.0, 0.5, 0.1794], ["N", 0.1667, 0.8333, 0.1794], ["N", 0.0, 0.0, 0.1794], ["N", 0.1667, 0.3333, 0.1794], ["N", 0.3333, 0.6667, 0.1794], ["N", 0.3333, 0.1667, 0.1794], ["N", 0.5, 0.5, 0.1794], ["N", 0.6667, 0.8333, 0.1794], ["N", 0.5, 0.0, 0.1794], ["N", 0.6667, 0.3333, 0.1794], ["N", 0.8333, 0.6667, 0.1794], ["N", 0.8333, 0.1667, 0.1794], ["Ga", 0.0, 0.5, 0.2211], ["Ga", 0.1667, 0.8333, 0.2211], ["Ga", 0.0, 0.0, 0.2211], ["Ga", 0.1667, 0.3333, 0.2211], ["Ga", 0.3333, 0.6667, 0.2211], ["Ga", 0.3333, 0.1667, 0.2211], ["Ga", 0.5, 0.5, 0.2211], ["Ga", 0.6667, 0.8333, 0.2211], ["Ga", 0.5, 0.0, 0.2211], ["Ga", 0.6667, 0.3333, 0.2211], ["Ga", 0.8333, 0.6667, 0.2211], ["Ga", 0.8333, 0.1667, 0.2211], ["N", 0.1667, 0.6667, 0.2347], ["N", 0.3333, 1.0, 0.2347], ["N", 0.1667, 0.1667, 0.2347], ["N", 0.3333, 0.5, 0.2347], ["N", 0.5, 0.8333, 0.2347], ["N", 0.5, 0.3333, 0.2347], ["N", 0.6667, 0.6667, 0.2347], ["N", 0.8333, 1.0, 0.2347], ["N", 0.6667, 0.1667, 0.2347], ["N", 0.8333, 0.5, 0.2347], ["N", 0.0, 0.8333, 0.2347], ["N", 1.0, 0.3333, 0.2347], ["H", 0.3333, 1.0, 0.2564], ["H", 0.1667, 0.1667, 0.2564], ["H", 0.3333, 0.5, 0.2564], ["H", 0.5, 0.8333, 0.2564], ["H", 0.6667, 0.6667, 0.2564], ["H", 0.6667, 0.1667, 0.2564], ["H", 0.8333, 0.5, 0.2564], ["H", 0.0, 0.8333, 0.2564], ["H", 1.0, 0.3333, 0.2564], ["O", 0.5458, 0.5114, 0.861], ["Lu", 0.0019, 0.8349, 0.663], ["Lu", 0.6204, 0.0214, 0.7615], ["Lu", 0.2792, 0.483, 0.7899], ["Lu", 0.3697, 0.7178, 0.7262], ["O", 0.5444, 0.0132, 0.635], ["O", 0.3499, 0.0089, 0.9087], ["O", 0.9955, 0.7268, 0.7856], ["O", 0.7375, 0.6319, 0.8015], ["O", 0.7126, 0.2098, 0.7382], ["O", 0.1304, 0.309, 0.6352], ["Hf", 0.0184, 0.5373, 0.7176], ["O", 0.2373, 0.6538, 0.7994], ["O", 0.5744, 0.0744, 0.8518], ["Lu", 0.7616, 0.2442, 0.8361], ["Hf", 0.0769, 0.2283, 0.8321], ["Hf", 0.7159, 0.8493, 0.7172], ["O", 0.1872, 0.5448, 0.6957], ["O", 0.1405, 0.9994, 0.6921], ["Lu", 0.2152, 0.8134, 0.7781], ["O", 0.8473, 0.5032, 0.9128], ["O", 0.0013, 0.4989, 0.959], ["O", 0.3528, 0.6771, 0.9574], ["O", 0.9962, 0.3402, 0.9151], ["O", 0.8736, 0.8242, 0.7401], ["Hf", 0.9351, 0.6375, 0.8234], ["O", 0.6648, 0.4879, 0.6828], ["O", 0.6479, 0.3186, 0.959], ["O", 0.0584, 0.0297, 0.8454], ["O", 0.6813, 0.9847, 0.6907], ["O", 0.3403, 0.1429, 0.9652], ["Lu", 0.1843, 0.6624, 0.659], ["O", 0.3601, 0.8438, 0.6871], ["Hf", 0.6358, 0.3444, 0.7265], ["O", 0.2838, 0.013, 0.8014], ["O", 0.733, 0.1586, 0.794], ["O", 0.8491, 0.0393, 0.7355], ["O", 0.8665, 0.6705, 0.9618], ["O", 0.8137, 0.8004, 0.685], ["O", 0.2063, 0.4031, 0.853], ["Hf", 0.5388, 0.6704, 0.9326], ["O", 0.8463, 0.0004, 0.9015], ["Lu", 0.4827, 0.307, 0.662], ["Hf", 0.0, 0.6804, 0.9334], ["Hf", 0.0411, 0.0269, 0.7272], ["O", 0.9971, 0.6484, 0.6837], ["O", 0.8317, 0.6755, 0.8555], ["O", 0.8956, 0.1727, 0.8486], ["O", 0.1566, 0.6498, 0.9145], ["Lu", 0.6436, 0.96, 0.8771], ["O", 0.9869, 0.0118, 0.9586], ["O", 0.1257, 0.7487, 0.8409], ["Lu", 0.3501, 0.3647, 0.8805], ["Lu", 0.9009, 0.8832, 0.8751], ["O", 0.4745, 0.2352, 0.7538], ["O", 0.5773, 0.8148, 0.7468], ["O", 0.8221, 0.6569, 0.6377], ["Hf", 0.6447, 0.6513, 0.6632], ["O", 0.2658, 0.2757, 0.8027], ["O", 0.1714, 0.2047, 0.7464], ["O", 0.1822, 0.9819, 0.7477], ["O", 0.3104, 0.1687, 0.636], ["Hf", 0.5265, 0.8714, 0.6615], ["Lu", 0.1844, 0.024, 0.9319], ["Hf", 0.8089, 0.9928, 0.9414], ["Lu", 0.8457, 0.1886, 0.7056], ["O", 0.1682, 0.84, 0.9581], ["O", 0.5128, 0.4959, 0.6365], ["O", 0.0106, 0.0002, 0.6368], ["O", 0.5353, 0.7068, 0.6904], ["O", 0.0565, 0.3265, 0.7979], ["O", 0.1521, 0.8165, 0.6367], ["O", 0.8855, 0.4492, 0.8122], ["Lu", 0.2089, 0.3732, 0.7164], ["O", 0.0088, 0.3598, 0.7334], ["O", 0.1797, 0.3661, 0.9631], ["O", 0.5451, 0.3643, 0.9063], ["O", 0.4068, 0.9243, 0.7483], ["O", 0.6848, 0.6724, 0.9086], ["O", 0.0222, 0.8416, 0.9074], ["Hf", 0.1525, 0.1803, 0.6596], ["O", 0.8112, 0.1583, 0.9608], ["O", 0.9923, 0.5024, 0.6357], ["O", 0.0323, 0.1696, 0.6944], ["O", 0.358, 0.533, 0.9114], ["Hf", 0.1703, 0.4836, 0.9333], ["O", 0.4398, 0.6229, 0.8204], ["Lu", 0.3342, 0.0025, 0.7135], ["O", 0.5778, 0.8663, 0.9206], ["Hf", 0.2969, 0.1618, 0.7743], ["O", 0.6822, 0.8159, 0.9636], ["O", 0.3152, 0.3185, 0.6838], ["O", 0.671, 0.3371, 0.6355], ["Hf", 0.7125, 0.5216, 0.8856], ["O", 0.6389, 0.5188, 0.7408], ["Hf", 0.4629, 0.3213, 0.9445], ["Lu", 0.5204, 0.1767, 0.883], ["O", 0.2861, 0.2416, 0.9198], ["O", 0.1635, 0.6962, 0.7386], ["O", 0.834, 0.3732, 0.6924], ["Hf", 0.6227, 0.6578, 0.8325], ["O", 0.353, 0.1877, 0.8617], ["O", 0.3244, 0.5271, 0.7469], ["O", 0.6499, 0.8079, 0.637], ["O", 0.5011, 0.1978, 0.6979], ["Hf", 0.8093, 0.6461, 0.7616], ["Lu", 0.228, 0.9914, 0.8443], ["Hf", 0.8272, 0.4826, 0.6595], ["O", 0.7088, 0.84, 0.8514], ["Hf", 0.8211, 0.3169, 0.9306], ["O", 0.3635, 0.7042, 0.6361], ["Lu", 0.3578, 0.826, 0.9169], ["Lu", 0.8963, 0.3379, 0.7746], ["O", 0.5052, 0.5046, 0.9618], ["Lu", 0.2741, 0.6479, 0.8452], ["O", 0.4097, 0.8005, 0.8737], ["O", 0.6889, 0.1625, 0.9069], ["O", 0.8583, 0.4958, 0.7471], ["O", 0.7027, 0.3681, 0.862]]}, "definitions": "The barrier for holes is the channel's valence edge less the insulator's, and that for electrons is the insulator's conduction edge less the channel's. By our own rule, the glass's valence edge passes over one filled level for every 20 anions, which in oxides usually puts it 0.2 to 0.7 eV under the highest, and with nitrogen can put it further. Its conduction edge passes over up to as many empty levels that are spread over fewer than ten atoms.", "run_times": ["r²SCAN and HSE06 on the channel's crystal (4 atoms): 11 s on 16 vCPUs (Intel Xeon).", "melt, quench and vibrations of the glass with PET-MAD, 6 runs (99 atoms): 1,200 to 2,535 s each on 4 vCPUs (AMD EPYC, Intel Xeon).", "r²SCAN relaxation of the glass in the DFT code, 6 runs (99 atoms): 207 to 644 s each on 16 vCPUs (AMD EPYC, Intel Xeon).", "levels of the glass in the DFT code, once with HSE06 and twice with dielectric-dependent PBE0, 6 runs (99 atoms): 538 to 1,775 s each on 16 vCPUs (AMD EPYC, Intel Xeon).", "melt and quench of the insulator on the channel with PET-MAD, 10 runs (287 atoms): 1,375 to 1,988 s each on 16 vCPUs (AMD EPYC).", "r²SCAN relaxation of the stack in the DFT code, 10 runs (377 atoms): 572 to 1,233 s each on 16 vCPUs (AMD EPYC, Intel Xeon)."]}